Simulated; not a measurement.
{"formula": "BaTh2S5", "space_group": "P2_1/c", "property": "Bader charges", "method": {"name": "r²SCAN+rVV10, with Bader's analysis of the density", "program": "our DFT code", "known_error": "In our tests on over 100 crystals, our DFT code's and VASP's mean charges of an element differed by 0.01 e in the median, and by about 0.3 e at most, in perchlorates, where our DFT code's match a calculation with all the electrons."}, "notes": ["Sites are numbered by element in the order of the structure's list, and are given only where an element's atoms differ by 0.05 e or more.", "A Bader charge is not an oxidation state: in a salt it's usually smaller, and in an alloy it also counts how the atoms share the space.", "Our own script averages the atoms' charges, and gives any maximum of the density on a bond between two like atoms of a non-metal or metalloid to those atoms.", "The values leave out spin–orbit coupling.", "The remaining notes are on the crystal's structure and ground state.", "The gap in r²SCAN+rVV10 is typically 20 to 30% too narrow, by our tests."], "structure": {"cell": {"a": 8.628, "b": 7.648, "c": 12.095, "beta": 90.34}, "sites": [["Ba", "4e", 0.0093, 0.0509, 0.3319], ["Th", "4e", 0.252, 0.5695, 0.491], ["Th", "4e", 0.4983, 0.5213, 0.1784], ["S", "4e", 0.0374, 0.1764, 0.0778], ["S", "4e", 0.2725, 0.6913, 0.7165], ["S", "4e", 0.2831, 0.1658, 0.812], ["S", "4e", 0.2882, 0.5474, 0.9981], ["S", "4e", 0.4593, 0.1608, 0.1003]], "relaxed_in": "r²SCAN+rVV10", "starting_structure": "a calculated one from the Materials Project"}, "values": {"mean_charges_e": {"Ba": 1.48, "Th": 2.38, "S": -1.25}, "charges_of_unlike_sites_e": {"S1": -1.26, "S2": -1.28, "S3": -1.26, "S4": -1.24, "S5": -1.19}, "mean_basin_volumes_Å3": {"Ba": 25.4, "Th": 20.1, "S": 26.8}}, "ground_state": {"method": "r²SCAN+rVV10", "program": "our DFT code", "energy_above_hull_meV_per_atom": 0, "magnetic_order": "none"}, "run_times": {"this_property": ["Our DFT code, r²SCAN+rVV10 single point with Bader charges (32 atoms, 48 k-points): 29 s on 16 vCPUs (AMD EPYC)."]}}